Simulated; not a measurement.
{"formula": "GaAs", "space_group": "P6_3mc", "property": "point defect", "of": {"defect": "Sm on Ga's site"}, "method": {"name": "HSE06 supercell at one k-point, with the atoms held where r²SCAN left them after a search in PBEsol, and corrected for its size, with the 4f electrons of Sm held in the core, as many as Sm³⁺ has", "program": "VASP 6.6.1, with our DFT code for the band gap and the permittivities, and pydefect 0.10.1 for the correction", "known_error": "This sort of defect wasn't checked systematically, but donors' levels deeper than 0.1 eV were 0.3 eV from measured ones on average, and anion vacancies' 0.5 eV; any level at which the 4f shell of Sm gains or loses an electron is missing, and so is any charge that needs one."}, "notes": ["Charges from +2 to −2 were calculated, in a supercell of 48 atoms whose images lie 10.4 Å apart. There, at one mean-value k-point, away from Γ, VASP relaxed 17 defect structures with PBEsol, and then, with r²SCAN, the best at each charge that the defect held. A relaxation stops, often at its first step in the second functional, once it is predicted to gain under 4 meV more in the first or 8 meV in the second, and that gain is counted. One that runs out of steps may have up to 50 meV left. The size correction (after Kumagai and Oba) uses a static permittivity of 12.7 to 13.4 by axis.", "VASP then ran HSE06 on one of the defect's structures and on the perfect cell, with the atoms held. Those are the states that were stable in r²SCAN or might become so, and the hybrid hasn't tested any other charge. The valence-band top is the perfect cell's highest level, moved by r²SCAN's step from its k-point to the true top, and the gap of 1.3 eV is HSE06's by our DFT code.", "The 4f electrons of Sm are held in the core, so any band edge, level or trapping that they would bring is left out.", "An electron that might trap itself beside it wasn't sought. Only the nearest neighbours are listed, so longer bonds may be left out."], "structure": {"cell": {"a": 3.994, "c": 6.587}, "sites": [["Ga", "2b", "1/3", "2/3", 0], ["As", "2b", "1/3", "2/3", 0.3739]], "relaxed_in": "r²SCAN", "starting_structure": "a calculated one from the Open Quantum Materials Database"}, "values": {"host_band_gap_eV": 1.34, "stable_charges": [0], "transition_levels": []}, "ground_state": {"method": "r²SCAN", "program": "our DFT code", "energy_above_hull_meV_per_atom": 11, "magnetic_order": "none"}, "notes_on_the_results": {"notes": ["The defect is neutral at every Fermi level, with no level found in the gap. No positive state was found to be stable in the gap. No negative state was found to be stable in the gap.", "Counting from the valence-band top, the study from r²SCAN's energies, in the same gap, has no level in the gap.", "At a charge of 0, it has 4 As at 2.75 to 2.92 Å, where Ga had 4 As at 2.45 Å, and lies 0.6 Å off the site.", "The remaining notes are on the crystal's structure and ground state.", "The crystal lies 11 meV per atom above another structure of this formula, a measured one (COD 9008845) in space group F-43m.", "At its size, the gap in r²SCAN is typically 20 to 40% too narrow, by our tests, and can be under half the real one."]}, "run_times": {"this_property": ["Our DFT code, r²SCAN single point (4 atoms, 144 k-points): 5 s on 4 vCPUs (AMD EPYC).", "Our DFT code, HSE06 single point with band energies (4 atoms, 196 k-points, bands at 1 k-point): 20 s on 16 vCPUs (AMD EPYC).", "Our DFT code, r²SCAN single point with band energies (4 atoms, 320 k-points, bands at 4 k-points): 7 s on 4 vCPUs (AMD EPYC).", "Our DFT code, r²SCAN DFPT Γ-point phonons, permittivity and Born charges with their ground state (4 atoms, 320 k-points, 1,152-point k-mesh for the density and further k-points of its own for the field's response): 88 s on 4 vCPUs (AMD EPYC).", "pydefect, finite-size charge corrections, 16 runs: 2 to 3 s each on 4 vCPUs, summing to 36 s.", "Its runs, timed or not, include those on the perfect crystal, and the semilocal search for the defect's structures."]}}